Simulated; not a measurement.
{"material": "amorphous Hf₅₀Al₂₅La₂₅ oxynitride with 11% N", "family": "amorphous high-κ oxides", "design": {"base": "Hf", "second": "La", "second_percent": 25, "third": "Al", "third_percent": 25, "fourth": null, "fourth_percent": 0, "nitrogen": 11}, "nominal_atomic_percent": {"Al": 9.4, "Hf": 18.81, "La": 9.4, "N": 6.86, "O": 55.53}, "method": "One cell of this glass, which learned potentials quenched from the melt and DFT then relaxed. One cell's values scatter about the glass's. Springs kept the hot anions from pairing. So fast a quench leaves more disorder than a real glass has, and the composition may really crystallise or unmix. VASP then calculated the cells in r²SCAN+rVV10 at one k-point, without spin. A learned potential proposes how the ions follow a strain or a field, and directions in which it slides are pinned. That can leave one cell's modulus a fifth too high. The moduli are Voigt's averages, an upper bound. Neighbours are counted within 1.32 times the cation's usual distance to its three nearest anions, and their means are over the cations. The mean bond length averages each kind of bond's median. The formation energy is from the elements' crystals and molecules, with no correction. The electrons' responses are plain r²SCAN's. The spectrum is of independent electrons on a finer mesh, with the empty bands raised by HSE06's shift. Tauc's line is fitted where α is 30,000 to 200,000 per cm, and no gap is given where it ends well below the cells' lowest transitions. The index is at 633 nm, from ε∞ in a finite field, with that spectrum's dispersion.", "check_against_measurements": {"summary": "Against measurements on dense films and bulk glasses of oxides and oxynitrides, this method's mean error, and its root-mean-square error in a change, were: density 1% low and 5% (45 cases); Young's modulus 18% low and 21% (29 cases); index 1% high and 3% (34 cases); dielectric constant κ 3% low and 37% (76 cases); Tauc gap 13% low and 23% (31 cases, and 1 with no value). Over amorphous materials of all sorts, they were 1% high and 2% for 50 bond lengths, and 1% high and 13% for 53 coordination numbers. No formation energy or thermal conductivity was compared.", "properties": {"density": {"bar": "met", "least_change_taken_as_resolved": "12%"}, "Young's modulus": {"bar": "missed, with an error in a change of 21% (23% among films), against a bar of 11% and 64% for predicting no change", "least_change_taken_as_resolved": "26%"}, "refractive index": {"bar": "missed, with an error in a change of 4.1% among films, against a bar of 3.5% and 19% for predicting no change", "least_change_taken_as_resolved": "7%"}, "dielectric constant κ": {"bar": "missed, with an error in a change of 37% (45% among films), against a bar of 15% and 90% for predicting no change", "least_change_taken_as_resolved": "57%"}, "Tauc gap": {"bar": "missed, with an error in a change of 23%, against a bar of 9% and 39% for predicting no change", "least_change_taken_as_resolved": "26%"}, "mean bond length": {"bar": "missed, with an error in a change of 2.7% among films, against a bar of 2% and 22% for predicting no change", "least_change_taken_as_resolved": "4%"}, "mean coordination number": {"bar": "missed, with an error in a change of 13% (15% among films), against a bar of 10% and 69% for predicting no change", "least_change_taken_as_resolved": "17%"}}}, "atoms_in_the_cell": {"Al": 9, "Hf": 19, "La": 10, "N": 7, "O": 56}, "density_g_per_cm3": 7.381, "youngs_modulus_gpa": 126.905, "mean_coordination": 5.868, "mean_bond_length_angstrom": 2.183, "formation_energy_ev_per_atom": -3.403, "bulk_modulus_gpa": 117.555, "shear_modulus_gpa": 48.067, "failures": [], "structure_from_the_learned_potential": {"cubic_cell_side_angstrom": 11.1, "positions_angstrom": {"Al": [[3.15, 6.718, 9.039], [3.965, 4.758, 3.393], [9.41, 4.83, 2.454], [3.282, 9.784, 8.985], [10.399, 9.248, 8.714], [1.578, 8.444, 6.677], [10.829, 3.548, 6.28], [6.794, 5.595, 3.033], [2.336, 2.019, 4.201]], "Hf": [[10.505, 8.154, 2.884], [5.613, 6.798, 5.93], [0.054, 3.014, 1.244], [8.04, 3.794, 5.576], [3.183, 7.843, 3.156], [9.563, 0.971, 4.054], [0.12, 5.908, 4.8], [5.482, 4.599, 8.368], [1.122, 0.799, 10.063], [6.806, 9.255, 9.065], [9.06, 10.858, 0.936], [7.263, 0.792, 6.462], [3.778, 1.855, 7.793], [1.354, 8.632, 0.06], [1.02, 0.054, 2.452], [4.854, 6.962, 0.417], [2.726, 5.193, 6.509], [1.366, 5.763, 1.792], [0.72, 3.999, 9.355]], "La": [[8.67, 8.945, 6.127], [6.749, 9.135, 3.115], [3.648, 3.431, 0.1], [8.502, 7.273, 0.194], [6.665, 2.033, 2.364], [4.106, 10.844, 1.133], [4.239, 10.689, 5.093], [8.472, 2.798, 9.775], [0.696, 0.329, 6.546], [8.608, 6.011, 7.977]], "N": [[9.705, 5.01, 6.123], [1.253, 7.107, 3.495], [6.647, 5.104, 6.56], [3.491, 6.026, 2.076], [0.064, 4.569, 2.901], [1.328, 4.351, 0.257], [3.035, 7.627, 10.641]], "O": [[5.594, 4.277, 3.054], [4.458, 8.337, 4.627], [9.915, 7.509, 4.676], [7.995, 9.729, 10.679], [2.108, 9.353, 2.065], [2.401, 10.323, 10.471], [4.918, 1.825, 0.927], [4.259, 6.306, 7.574], [6.73, 6.898, 4.236], [4.434, 5.44, 10.002], [7.214, 4.752, 9.365], [5.286, 0.931, 6.838], [1.224, 4.226, 5.57], [1.4, 6.772, 6.194], [6.589, 8.008, 7.211], [8.079, 4.418, 3.533], [7.532, 1.898, 4.661], [10.812, 2.301, 10.401], [7.908, 2.567, 7.271], [8.887, 8.941, 1.818], [0.213, 7.297, 1.109], [10.013, 4.77, 9.315], [10.337, 1.296, 2.087], [1.987, 5.396, 8.516], [5.473, 11.019, 2.946], [9.37, 0.047, 5.817], [2.685, 8.364, 8.09], [10.684, 10.099, 3.503], [9.86, 2.635, 5.162], [2.877, 0.565, 3.237], [0.086, 8.171, 9.769], [4.966, 10.003, 9.339], [2.802, 1.576, 5.858], [9.143, 6.529, 2.306], [5.069, 2.768, 9.137], [6.335, 7.613, 10.248], [2.329, 2.399, 9.441], [3.931, 3.718, 7.076], [7.958, 1.324, 0.348], [4.735, 8.528, 1.782], [11.049, 9.068, 7.065], [7.698, 10.67, 7.936], [2.908, 3.395, 3.323], [8.852, 8.355, 8.531], [10.872, 10.954, 8.914], [6.591, 6.337, 1.452], [3.917, 5.694, 4.929], [2.13, 9.724, 5.63], [9.282, 3.826, 1.016], [6.83, 10.176, 5.261], [1.663, 1.448, 0.948], [0.673, 1.281, 4.178], [0.293, 2.741, 7.702], [0.027, 10.431, 0.581], [2.597, 0.149, 8.172], [8.177, 0.12, 2.762]]}}, "structure_relaxed_by_dft": {"cubic_cell_side_angstrom": 11.062, "positions_angstrom": {"Al": [[3.097, 6.643, 9.001], [4.122, 4.802, 3.292], [9.336, 4.637, 2.456], [3.231, 9.747, 8.959], [10.29, 9.208, 8.604], [1.581, 8.355, 6.643], [10.863, 3.503, 6.281], [7.045, 5.811, 2.966], [2.369, 2.09, 4.213]], "Hf": [[10.759, 8.307, 2.933], [5.618, 6.811, 5.886], [0.055, 2.95, 1.21], [8.045, 3.768, 5.617], [3.183, 7.817, 3.113], [9.495, 0.947, 4.103], [0.128, 5.816, 4.722], [5.487, 4.605, 8.33], [1.108, 0.758, 9.985], [6.752, 9.204, 9.013], [9.02, 10.774, 0.966], [7.257, 0.743, 6.511], [3.766, 1.854, 7.772], [1.206, 8.587, 0.049], [1.012, 0.131, 2.479], [4.77, 7.05, 0.39], [2.778, 5.157, 6.411], [1.363, 5.75, 1.71], [0.74, 3.935, 9.3]], "La": [[8.58, 8.789, 5.943], [6.638, 9.089, 2.985], [3.67, 3.508, 0.086], [8.518, 7.291, 0.2], [6.754, 2.116, 2.358], [4.058, 11.018, 1.121], [4.282, 10.674, 5.059], [8.39, 2.69, 9.706], [0.696, 0.278, 6.47], [8.622, 5.965, 8.021]], "N": [[9.738, 4.975, 6.157], [1.326, 6.988, 3.476], [6.675, 5.133, 6.585], [3.506, 6.021, 1.995], [0.052, 4.545, 2.843], [1.322, 4.3, 0.232], [2.815, 7.476, 10.645]], "O": [[5.767, 4.502, 2.818], [4.551, 8.307, 4.502], [9.926, 7.425, 4.499], [7.948, 9.584, 10.74], [1.753, 9.234, 2.144], [2.352, 10.22, 10.459], [5.0, 1.968, 0.931], [4.234, 6.297, 7.508], [6.96, 6.993, 4.362], [4.416, 5.491, 9.94], [7.19, 4.72, 9.391], [5.257, 0.878, 6.847], [1.281, 4.135, 5.493], [1.425, 6.699, 6.129], [6.468, 8.084, 7.176], [8.084, 4.304, 3.641], [7.527, 1.861, 4.691], [10.778, 2.245, 10.345], [7.836, 2.558, 7.306], [9.025, 8.839, 1.934], [0.074, 7.226, 1.146], [9.988, 4.692, 9.316], [10.286, 1.266, 2.128], [1.988, 5.311, 8.425], [5.455, 0.01, 2.904], [9.281, 11.043, 5.865], [2.62, 8.306, 8.111], [10.693, 10.176, 3.688], [9.839, 2.556, 5.269], [2.864, 0.571, 3.239], [10.888, 8.137, 9.804], [4.9, 9.927, 9.365], [2.816, 1.56, 5.852], [8.673, 6.183, 2.165], [5.064, 2.773, 9.103], [6.309, 7.53, 10.145], [2.361, 2.368, 9.436], [3.976, 3.694, 7.012], [7.91, 1.236, 0.345], [4.441, 8.693, 1.663], [11.013, 8.962, 7.001], [7.608, 10.809, 8.155], [3.108, 3.389, 3.328], [8.736, 8.384, 8.352], [10.831, 10.878, 8.826], [6.385, 6.919, 1.673], [4.007, 5.693, 4.854], [2.181, 9.616, 5.593], [9.182, 3.593, 1.064], [6.789, 10.139, 5.262], [1.684, 1.434, 0.946], [0.703, 1.404, 4.148], [0.376, 2.648, 7.671], [11.06, 10.454, 0.553], [2.538, 0.142, 8.169], [8.153, 0.073, 2.782]]}}, "run_times": ["melt and quench on the learned potential PET-MAD-S 1.6, 6 runs (101 atoms): 5,602 to 10,683 s each on 4 vCPUs (AMD EPYC, Intel Xeon).", "r²SCAN+rVV10 relaxation in VASP, 6 runs (101 atoms): 325 to 2,528 s each on 16 vCPUs (AMD EPYC, Intel Xeon).", "r²SCAN response to a field in VASP, 4 runs (101 atoms): 2,029 to 5,163 s each on 16 vCPUs (AMD EPYC).", "r²SCAN+rVV10 force constants in VASP, 4 runs (101 atoms): 985 to 2,303 s each on 16 vCPUs (AMD EPYC).", "r²SCAN+rVV10 elastic constants in VASP, 6 runs (101 atoms): 1,038 to 3,242 s each on 16 vCPUs (AMD EPYC, Intel Xeon).", "HSE06 levels in VASP, 4 runs (101 atoms): 221 to 452 s each on 16 vCPUs (AMD EPYC, Intel Xeon).", "r²SCAN optical spectrum in VASP, 4 runs (101 atoms): 715 to 845 s each on 16 vCPUs (AMD EPYC, Intel Xeon)."]}